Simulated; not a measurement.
{"formula": "Dy3Au3Sb4", "space_group": "I-43d", "property": "band gap under pressure", "method": {"name": "r²SCAN, from cells of slightly less and more volume with the shape and atoms relaxed, at 0 K", "program": "our DFT code", "known_error": "In our tests of r²SCAN on nine mostly stiff crystals without moments, the gap's dE/d ln V was on average 1.0 eV from the measured one and its dE/dP 7 meV per GPa, though a soft crystal's error per GPa can be many times that; none of those tests used our PAW files with 4f in the core."}, "notes": ["With 4f held in the core, the band edges are those of the other electrons, and the real crystal may have a 4f level between them.", "The slopes leave out spin–orbit coupling, which can change them.", "The remaining notes are on the crystal's structure and ground state.", "Dy is calculated as trivalent, with its 4f electrons held in the core, so their moment and levels are left out. Its PAW file is pslibrary's, regenerated with an added f projector that was set by agreement with VASP.", "The ground state's values with spin–orbit coupling are our DFT code's without it, plus the changes that VASP finds in r²SCAN, since our DFT code can't add it with our PAW files that hold 4f electrons in the core."], "caution": "Some of these results are doubtful; see the notes after them.", "values": {"gap_slope_with_pressure_meV_per_GPa": -2.8, "gap_slope_with_log_volume_eV": 0.25, "least_direct_gap_slope_with_log_volume_eV": -1.29, "hydrostatic_bulk_modulus_GPa": 88.6}, "structure": {"cell": {"a": 9.878}, "sites": [["Dy", "12a", 0.375, 0, 0.25], ["Au", "12b", 0.875, 0, 0.25], ["Sb", "16c", 0.0874, 0.0874, 0.0874]], "relaxed_in": "r²SCAN", "starting_structure": "a calculated one from the Materials Project"}, "ground_state": {"method": "r²SCAN", "program": "our DFT code", "energy_above_hull_meV_per_atom": 0, "band_gap_eV": 0.78, "band_gap_with_spin_orbit_eV": 0.69, "magnetic_order_without_4f_moments": "none"}, "notes_on_the_results": {"notes": ["With 2% less and more volume (steps of 0.02 in ln V), and the shape and atoms relaxed, the pressure changes by +1.86 and −1.68 GPa, which is a bulk modulus of 88.6 GPa.", "The r²SCAN gap changes by −5 meV when squeezed and by +5 meV when stretched, so dE/d ln V is 0.25 eV and dE/dP is −2.8 meV per GPa.", "The least direct gap changes by +26 meV when squeezed and by −26 meV when stretched, so its dE/d ln V is −1.29 eV and its dE/dP is 14.6 meV per GPa.", "A slope of under 1 eV in the volume is within the method's error, so even its sign is unsure.", "The remaining notes are on the crystal's structure and ground state.", "Without spin–orbit coupling, a narrow gap in r²SCAN of a compound of Sb, Te, Hg or Tl can be too wide as well as too narrow."]}, "run_times": {"this_property": ["Our DFT code, r²SCAN relaxation in a fixed cell, 3 runs (20 atoms, 5×5×5 k-mesh): from 23 s (2 steps) to 29 s (3 steps) on 16 vCPUs (AMD EPYC), summing to 77 s.", "Our DFT code, r²SCAN single point with band energies, 3 runs (20 atoms, 4×4×4 k-mesh): from 36 s (bands at 10 k-points) to 38 s (bands at 9 k-points) on 4 vCPUs (AMD EPYC), summing to 1.9 min.", "Together these used 28 vCPU-minutes."]}}